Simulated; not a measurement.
{"formula": "Mo5NiRh6", "space_group": "Immm", "property": "Bader charges", "method": {"name": "r²SCAN, with Bader's analysis of the density", "program": "our DFT code", "known_error": "In our tests on over 100 crystals, our DFT code's and VASP's mean charges of an element differed by 0.01 e in the median, and by about 0.3 e at most, in perchlorates, where our DFT code's match a calculation with all the electrons."}, "notes": ["Sites are numbered by element in the order of the structure's list, and are given only where an element's atoms differ by 0.05 e or more.", "A Bader charge is not an oxidation state: in a salt it's usually smaller, and in an alloy it also counts how the atoms share the space.", "Our own script averages the atoms' charges, and gives any maximum of the density on a bond between two like atoms of a non-metal or metalloid to those atoms.", "Electrons between the atoms, as in an electride, count as an atom's unless the density has a maximum there."], "values": {"mean_charges_e": {"Mo": 0.73, "Ni": -0.04, "Rh": -0.6}, "charges_of_unlike_sites_e": {"Mo1": 0.66, "Mo2": 0.82, "Mo3": 0.66}, "mean_basin_volumes_Å3": {"Mo": 13.3, "Ni": 11.3, "Rh": 15.3}}, "structure": {"cell": {"a": 3.841, "b": 7.681, "c": 11.491}, "sites": [["Mo", "2a", 0, 0, 0], ["Mo", "4i", 0, 0, 0.3338], ["Mo", "4j", 0.5, 0, 0.1651], ["Ni", "2d", 0.5, 0, 0.5], ["Rh", "4h", 0, 0.2437, 0.5], ["Rh", "8l", 0, 0.2528, 0.1664]], "relaxed_in": "r²SCAN", "starting_structure": "a calculated one from the Alexandria database"}, "ground_state": {"method": "r²SCAN", "program": "our DFT code", "energy_above_hull_meV_per_atom": 53, "magnetic_order": "none"}, "run_times": {"this_property": ["Our DFT code, r²SCAN single point with Bader charges (12 atoms, 540 k-points): 23 s on 16 vCPUs (Intel Xeon)."]}}